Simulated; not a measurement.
{"subject": "Diffusion of one Mo adatom on Mo(110) with Mg in a quarter of its top layer", "series": ["Adatoms on Mo(110) with Mg in a quarter of its top layer, in which the adatom changes", "Mo adatoms on Mo(110), with a solute in a quarter of its top layer, in which the solute changes"], "substrate": "The cell has Mg₄Mo₆₀ and one adatom, in 10.89 × 10.89 Å at 109°, and is 22.2 Å high. It was cut from the bcc crystal (a = 3.143 Å in r²SCAN+rVV10), with close-packed rows along x, and its lowest 32 atoms are held. The added element's arrangement is a chosen model, p(2×2), and wasn't compared with others, such as mixed, clustered or misfitted ones. The clean slab was relaxed in each semilocal method, also from one random shake, which found nothing lower by over 0.02 eV. No other reconstruction was tried, whatever the real face does.", "method": {"r²SCAN+rVV10": "Plane-wave PAW in the DFT code, with a cutoff of 450 eV (the middle of a smooth one), 3 × 3 k-points centred on Γ, Gaussian smearing of 0.15 eV extrapolated to zero, and a dipole correction. Spin is collinear, with a free moment. Each site and saddle is converged to 0.03 eV/Å on DFT's own forces, and each saddle's DFT curvature along its path is negative or nearly zero, unless a doubt says otherwise. Forces had an SCF tolerance of 1e-6 eV an atom, which is looser than the default. Each energy had the default, and the program's search for lower electronic states.", "PBEsol": "Converged in the same way at its own lattice constant (-0.4%), with a cutoff of 420 eV. Its points began at r²SCAN+rVV10's, and it had no search of its own for other sites or paths.", "RPBE": "Converged in the same way at its own lattice constant (+1.0%), with a cutoff of 420 eV. Its points began at r²SCAN+rVV10's, and it had no search of its own for other sites or paths.", "search": "The learned potential PET-MAD-S v1.6.0, corrected to this case's 32 r²SCAN+rVV10 points, proposed the structures. From 14 unlike places it found 2 sites and traced 4 paths between sites, and 2 exchanges with one surface atom, of which DFT followed the lowest if it came within about 0.6 eV of the hops. Every energy here is DFT's, but which sites a saddle joins, and the stability of each point in other directions, rest on that corrected potential.", "left_out": "The energies have no zero-point or thermal part, and no spin–orbit coupling. The cell is neutral, and the surface has no defects but those named."}, "known_errors": ["No measurement on a strained, capped, alloyed or partly covered metal was compared. Against 87 measured barriers on flat faces, mostly of metals, r²SCAN+rVV10's median error is 26% (0.08 eV), more often too high than too low, which misses our mark of 20%. Between cases that share an adatom or a substrate and differ by over 0.1 eV, it has the right order in 169 of 186 pairs, with a mean error of 47% of the mean difference. The measurements have errors too, and those of different laboratories sometimes differ severalfold. On the 67 that all three have, the median errors are 25% in r²SCAN+rVV10, 26% in PBEsol and 19% in RPBE.", "Against 26 measured adsorption energies of metal atoms, nearly all on metals, r²SCAN+rVV10's median error is 26% (0.53 eV; always guessing the measured median gives 15%), and it binds too strongly in 21. That misses our mark of 10%.", "A harder search from other starts, begun on another potential, was made for 24 random cases of this sort. It changed none of 31 barriers by over 0.03 eV, and 2 more had a value in only one of the searches. Rearranged structures are only met by chance, and it met one over 0.1 eV below the usual search's lowest in 1 of those cases. In one its lowest site was 1.6 eV (20%) higher.", "In 15 random cases on flat metals, two more layers with a finer k-mesh and more vacuum changed barriers by a mean of 0.01 eV (2% of their mean size) and at most 0.03 eV, and adsorption energies by a mean of 0.04 eV (1% or less of their mean size) and at most 0.14 eV. In 1 case the larger cell gave no barrier. In one more the two cells' lowest sites were unlike structures, 2.8 eV apart.", "In 11 random cases on flat metals, a wider cell changed barriers by a mean of 0.01 eV (3% of their mean size) and at most 0.07 eV, and adsorption energies by a mean of 0.04 eV (1% of their mean size) and at most 0.11 eV. In one more the two cells' lowest sites were unlike structures, 1.1 eV apart."], "meanings": "An adsorption energy is from the clean slab and the free atom, and is negative where the atom binds. A barrier for hopping is the highest saddle on the lowest route that was found from the adatom's lowest site to a copy of it, less that site's energy. A structure counts as rearranged, and not as a site, if an atom of the slab has left its place, or if the adatom lies over 2 Å below where it would touch the slab from above (by covalent radii). In an exchange the adatom takes a surface atom's place, and that atom becomes the adatom. Its barrier also counts from the lowest site.", "energies_eV": {"barrier for hopping, in the easiest direction": {"r²SCAN+rVV10": 1.764, "PBEsol": 1.939, "RPBE": 1.745}, "barrier for exchange with a surface atom": {"r²SCAN+rVV10": 1.922, "PBEsol": 1.861, "RPBE": 1.777}, "adsorption energy": {"r²SCAN+rVV10": -4.949, "PBEsol": -6.015, "RPBE": -4.809}, "energy after an exchange, from the adatom's lowest site": {"r²SCAN+rVV10": -1.79}}, "agreement_between_methods": ["The barrier for hopping spans 0.194 eV among these 3 methods, or 11% of their mean size.", "The adsorption energy spans 1.206 eV among these 3 methods, or 23% of their mean size.", "Of the easiest hop and exchange, the easiest hop is lower in r²SCAN+rVV10 and RPBE, while exchange is lower in PBEsol.", "They agree on the sign of each energy that more than one of them gives."], "rates_per_second": {"about": "At 25, 100, 250 and 400 °C, for crossing one copy of that saddle from the site that its barrier counts from, by transition-state theory with no tunnelling or recrossing. Every method takes r²SCAN+rVV10's prefactors, which treat the adatom alone, on a held slab, as a quantum harmonic oscillator. The prefactors haven't been checked against measurements, and an error of 0.1 eV in a barrier changes a rate 49-fold at 25 °C and 5.6-fold at 400 °C.", "hopping, in the easiest direction": {"prefactor": "1.4e13, 1.4e13, 1.3e13, 1.3e13 (from vibrations of 3.2, 3.4 and 7.0 THz at the site, and 1.1 and 5.2 THz across the saddle)", "r²SCAN+rVV10": "2.1e-17, 2.0e-11, 1.4e-4, 8.3e-1", "PBEsol": "2.3e-20, 8.8e-14, 2.8e-6, 4.1e-2", "RPBE": "4.4e-17, 3.7e-11, 2.1e-4, 1.2e0", "fastest_over_slowest": "1.9e3, 4.2e2, 74, 28"}, "exchange with a surface atom": {"prefactor": "1.4e13, 1.4e13, 1.3e13, 1.3e13 (assumed to be that for hopping in the easiest direction, so these rates may be tenfold off or more)", "r²SCAN+rVV10": "4.5e-20, 1.5e-13, 4.1e-6, 5.4e-2", "PBEsol": "4.8e-19, 1.0e-12, 1.6e-5, 1.6e-1", "RPBE": "1.3e-17, 1.4e-11, 1.0e-4, 6.6e-1", "fastest_over_slowest": "2.8e2, 91, 25, 12"}}, "routes_in_r²SCAN+rVV10": {"barrier for hopping, in the easiest direction": "Routes of this height span the whole plane. On the corrected potential one of them has 2 moves, of 2.1 and 3.4 Å, and advances by (-5.5, 0.0) Å.", "barrier for exchange with a surface atom": "On the corrected potential the Mg atom that is pushed out ends 5.2 Å from where the adatom was."}, "sites_and_saddles_in_r²SCAN+rVV10": {"lowest site": {"place": "0.2 Å from a threefold site", "nearest_neighbours_A": "2 Mo at 2.43, 1 Mo at 2.53", "height_over_the_clean_slab's_outermost_atom_A": 1.16, "most_displaced_atom_of_the_slab": "Mg, by 0.13 Å", "adatom's_Bader_charge_e": -0.41, "adatom's_Hirshfeld_moment_muB": 0.0, "change_in_the_work_function_eV": -0.3, "atoms_around_the_adatom_A": "Mo 0.00 0.00 0.00; Mo 0.46 1.59 -1.78; Mo -1.35 -0.96 -1.78; Mo 1.49 -1.05 -1.75; Mg -2.26 1.60 -1.05; Mg 3.16 1.53 -1.05; Mg -0.39 -3.50 -1.05; Mo -0.46 0.33 -3.90"}, "saddle of the hop": {"energy_over_the_lowest_site_eV": 1.764, "place": "the site atop an atom", "nearest_neighbours_A": "1 Mo at 2.21", "height_over_the_clean_slab's_outermost_atom_A": 1.52, "most_displaced_atom_of_the_slab": "Mo, by 0.07 Å", "adatom's_Bader_charge_e": -0.26, "adatom's_Hirshfeld_moment_muB": 2.56, "cell's_moment_muB": 1.93, "change_in_the_work_function_eV": -0.29, "adatom's_rough_share_of_the_motion_along_the_path": 0.89, "atoms_around_the_adatom_A": "Mo 0.00 0.00 0.00; Mo 0.00 0.00 -2.21; Mg -2.72 0.01 -1.49; Mg 2.72 -0.01 -1.49; Mo -0.92 2.57 -2.10; Mo 0.93 -2.58 -2.10; Mo -1.82 -2.57 -2.18; Mo 1.82 2.57 -2.18"}, "saddle of the exchange": {"energy_over_the_lowest_site_eV": 1.922, "nearest_neighbours_A": "1 Mo at 2.30, 1 Mo at 2.31", "height_over_the_clean_slab's_outermost_atom_A": 1.1, "most_displaced_atom_of_the_slab": "Mg, by 2.16 Å, with its neighbours 1 Mo at 2.81, 1 Mo at 2.82, 1 Mo at 3.04 Å", "adatom's_Bader_charge_e": -0.27, "adatom's_Hirshfeld_moment_muB": 0.55, "cell's_moment_muB": 0.17, "change_in_the_work_function_eV": -0.53, "adatom's_rough_share_of_the_motion_along_the_path": 0.66, "atoms_around_the_adatom_A": "Mo 0.00 0.00 0.00; Mo 0.45 1.50 -1.69; Mo -1.26 -0.95 -1.69; Mg 2.45 -1.73 0.54; Mo -2.36 1.65 -1.66; Mo 3.10 1.62 -1.66; Mo -0.52 -3.49 -1.66; Mo -0.50 0.34 -3.86"}, "end of the exchange": {"energy_over_the_lowest_site_eV": -1.79, "nearest_neighbours_A": "2 Mo at 2.62, 2 Mo at 2.63, 2 Mo at 2.74, 1 Mo at 3.10, 1 Mo at 3.13", "height_over_the_clean_slab's_outermost_atom_A": -0.5, "most_displaced_atom_of_the_slab": "Mg, by 2.93 Å, with its neighbours 2 Mo at 2.78, 1 Mo at 3.02, 1 Mo at 3.22 Å", "place": "in the place of the atom that it pushed out", "adatom's_Bader_charge_e": -0.14, "adatom's_Hirshfeld_moment_muB": 0.0, "change_in_the_work_function_eV": -0.47, "atoms_around_the_adatom_A": "Mo 0.00 0.00 0.00; Mo 0.79 -2.49 -0.11; Mo 2.61 0.09 -0.11; Mo -0.86 2.49 -0.10; Mo -2.63 -0.02 -0.10; Mo -0.94 -1.27 -2.24; Mo 0.88 1.31 -2.24; Mo 1.77 -1.25 -2.22; Mo -1.80 1.28 -2.22; Mo 1.80 2.61 -0.07; Mo -1.86 -2.56 -0.07; Mg 1.96 -1.38 2.15"}, "other site 1": {"energy_over_the_lowest_site_eV": 0.973, "nearest_neighbours_A": "1 Mo at 2.36, 2 Mo at 2.48", "height_over_the_clean_slab's_outermost_atom_A": 1.2, "most_displaced_atom_of_the_slab": "Mg, by 1.28 Å, with its neighbours 1 Mo at 2.76, 2 Mo at 2.88, 1 Mo at 2.91, 2 Mo at 3.01 Å", "adatom's_Bader_charge_e": -0.48, "adatom's_Hirshfeld_moment_muB": 0.0, "change_in_the_work_function_eV": -0.34, "atoms_around_the_adatom_A": "Mo 0.00 0.00 0.00; Mo -0.84 -1.18 -1.86; Mo 1.78 -0.35 -1.69; Mo -0.93 1.57 -1.68; Mg 1.59 2.25 -0.18; Mo 0.23 0.33 -3.97; Mo 0.17 -3.63 -1.84; Mo -3.48 -1.04 -1.84"}}, "clean_surface": {"work_function_eV": {"r²SCAN+rVV10": 4.46, "PBEsol": 4.39, "RPBE": 4.17}}, "free_atom": {"moment_muB": {"r²SCAN+rVV10": 6.0, "PBEsol": 6.0, "RPBE": 6.0}}, "run_times": ["r²SCAN+rVV10 relaxation of a bulk metal in the DFT code (1 atoms): 9 s on 8 vCPUs (AMD EPYC).", "r²SCAN+rVV10 relaxation of a clean slab (64 atoms): 404 s on 16 vCPUs (AMD EPYC).", "search for sites and paths on the learned potential PET-MAD-S v1.6.0 (65 atoms): 569 s on 8 vCPUs (AMD EPYC).", "r²SCAN+rVV10 single points that steer the search in the DFT code, 8 runs (65 atoms): 169 to 507 s each on 16 vCPUs (AMD EPYC).", "search for sites and paths on the learned potential PET-MAD-S v1.6.0, corrected to the DFT points so far, 3 runs (65 atoms): 334 to 831 s each on 8 vCPUs (AMD EPYC).", "r²SCAN+rVV10 points that settle a minimum, and its search for lower states, in the DFT code, 3 runs (65 atoms): 717 to 884 s each on 16 vCPUs (AMD EPYC).", "r²SCAN+rVV10 points that settle a saddle, and its search for lower states, in the DFT code, 2 runs (65 atoms): 1,098 to 1,152 s each on 16 vCPUs (AMD EPYC).", "r²SCAN+rVV10 single point of a clean slab, with the search for lower states, in the DFT code (64 atoms): 578 s on 16 vCPUs (AMD EPYC).", "r²SCAN+rVV10 states of a free atom in the DFT code (1 atoms): 25 s on 8 vCPUs (AMD EPYC).", "r²SCAN+rVV10 single points for the adatom's vibrations in the DFT code, 2 runs (65 atoms): 259 to 623 s each on 16 vCPUs (AMD EPYC).", "PBEsol relaxation of a bulk metal in the DFT code (1 atoms): 7 s on 8 vCPUs (AMD EPYC).", "PBEsol relaxation of a clean slab, 2 runs (64 atoms): 28 to 465 s each on 16 vCPUs (AMD EPYC, Intel Xeon).", "PBEsol single point of a clean slab, with the search for lower states, in the DFT code (64 atoms): 299 s on 16 vCPUs (AMD EPYC).", "PBEsol states of a free atom in the DFT code (1 atoms): 10 s on 8 vCPUs (AMD EPYC).", "PBEsol points that settle a minimum, and its search for lower states, in the DFT code (65 atoms): 389 s on 16 vCPUs (AMD EPYC).", "PBEsol points that settle a saddle, and its search for lower states, in the DFT code, 2 runs (65 atoms): 462 to 1,237 s each on 16 vCPUs (AMD EPYC).", "RPBE relaxation of a bulk metal in the DFT code (1 atoms): 7 s on 8 vCPUs (AMD EPYC).", "RPBE relaxation of a clean slab, 2 runs (64 atoms): 32 to 222 s each on 16 vCPUs (AMD EPYC, Intel Xeon).", "RPBE single point of a clean slab, with the search for lower states, in the DFT code (64 atoms): 309 s on 16 vCPUs (AMD EPYC).", "RPBE states of a free atom in the DFT code (1 atoms): 9 s on 8 vCPUs (AMD EPYC).", "RPBE points that settle a minimum, and its search for lower states, in the DFT code (65 atoms): 519 s on 16 vCPUs (Intel Xeon).", "RPBE points that settle a saddle, and its search for lower states, in the DFT code, 2 runs (65 atoms): 514 to 647 s each on 16 vCPUs (AMD EPYC, Intel Xeon)."]}